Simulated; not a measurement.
{"formula": "CaY3Mg4", "space_group": "P4/mmm", "property": "a calculation that gave no result", "of": {"calculation": "magnetocrystalline anisotropy", "settings": {"functional": "r2SCAN", "self-consistent": false}}, "method": {"name": "magnetocrystalline anisotropy, for the crystal as relaxed in r²SCAN", "program": "dft"}, "caution": "The crystal's structure or ground state is in some doubt; see the notes after the results.", "structure": {"cell": {"a": 5.437, "c": 7.717}, "sites": [["Ca", "1a", 0, 0, 0], ["Y", "1b", 0, 0, 0.5], ["Y", "1c", 0.5, 0.5, 0], ["Y", "1d", 0.5, 0.5, 0.5], ["Mg", "4i", 0, 0.5, 0.2555]], "relaxed_in": "r²SCAN", "starting_structure": "a calculated one from the Alexandria database"}, "ground_state": {"method": "r²SCAN", "program": "dft", "energy_above_hull_meV_per_atom": 12, "magnetic_order": "ferromagnetic", "kind_of_order_is_decided_in_this_method": false}, "notes_on_the_results": {"notes": ["The anisotropy is not settled, since the spins' response to spin–orbit coupling could not be solved.", "The remaining notes are on the crystal's structure and ground state.", "The magnetic order is undecided, since a rougher run with opposed spins, which are slight within the atomic spheres, ended near or below parallel spins and wasn't followed up. DFT often gives a metal weak moments that the real one lacks, so this one's may not be real."]}, "run_times": {"this_calculation": ["r²SCAN single point with force-theorem magnetic anisotropy, stopped by an error (8 atoms, 245 k-points, spin-polarised): 23 s on 16 vCPUs (AMD EPYC)."]}}